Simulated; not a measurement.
{"fragment": "HCHO", "formula": "CH2O", "covered_by": "CO*, 10 in the cell, or 9.8 a nm²", "face": "Ru(0001)", "about": "Part of a network of reactions for the thermal atomic layer deposition of Ru on itself. The slab was cut from the crystal at rev-vdW-DF2's lattice (a = 2.711, c = 4.276 Å), and is 6.4 Å thick, with its lowest 50% of atoms held. In rev-vdW-DF2's tests of this slab with Cl, CO and an adatom, a finer k-mesh than the energies' moved an energy of adsorption by up to 0.01 eV (0.5%), a wider cell (where the site was the same) by 0.01 eV (0.6%), and more held layers by 0.07 eV (3.3%), where the percentages are of those energies' mean size.", "method": "Plane-wave PAW DFT in our DFT code. rev-vdW-DF2 made the structures and vibrations, from starts that learned potentials proposed, and r²SCAN+rVV10, optB88-vdW and RPBE are single points on those structures. optB88-vdW is close kin to rev-vdW-DF2, so their agreement shows little. RPBE has no dispersion, so it binds large fragments too weakly, to the slab and to each other. A star marks what is adsorbed. Energies are electronic, with no zero-point energy unless they say so. PET-MAD ran with D3 dispersion. The slab is Ru64, with its lowest 32 atoms held, in a cell of 1.02 nm² by 22.5 Å, with a dipole correction. Its k-mesh is 2×2 shifted for structures and 3×3 shifted for energies, which are extrapolated from a Gaussian smearing of 0.2 eV. Each energy had a search for lower electronic states. rev-vdW-DF2's also tested for a magnet, and the other methods have spin only where it found one. In a bond or a structure the slab's atoms are marked (s) and the layer's (l), and z is from the slab's highest atom under the layer alone. Atoms count as bonded within 1.22 times the sum of their covalent radii plus 0.1 Å, and hollows of different stacking aren't told apart. Wavenumbers are with the slab held still, so by the reduced mass the stretch of a bond to one of its atoms is too low, by up to about half where that atom is much the lighter. The layer is held still too, so the stretch of a heavy atom's bond to one of its light atoms can be several times too low. The layer's copies are spectators, and whatever the equation names is added to them. Every structure has that same count, which stay whole on the slab but are arranged anew, and its energy is taken against the layer alone, as its own search arranged it, which needn't be the lowest way. What is added can squeeze the spectators into the rest of a small cell, which can cost more than on a wide face at this coverage. Only a metal atom that is added, bare or in a complex, may bond to spectators, and not if one of its ligands is their like. Any other bond to one counts as another species, and so as another step. Whether such a layer would form, or last at a process's temperature, isn't tested here.", "the_layer_alone_in_rev-vdW-DF2": {"copies_by_their_bonds": {"C to 3 Ru": 7, "C to 1 Ru": 3}}, "known_errors": ["Against 9 binding energies of H, O and small molecules on Ru, Rh and Ir, derived from measurements, the mean absolute error was 0.33 eV (29% of the mean size) in rev-vdW-DF2, 0.49 (43%) in r²SCAN+rVV10, 0.33 (29%) in optB88-vdW and 0.29 (25%) in RPBE. In rev-vdW-DF2, all of them were too strong. RPBE's error is mostly that of NH₃ and two alkanes, which it binds too weakly or not at all. In rev-vdW-DF2, 7 differences between them of over 0.2 eV (0.61 on average) were 25% off, and 100% had the right sign. So rev-vdW-DF2 missed our pass mark (0.2 eV and 25%, with differences under 50% off and 85% right in sign). Trends between faces are barely tested. No measured case had a halogen, a precursor or a large ligand, or was on Mo or a compound.", "That check is of clean faces. Among spectators only two values were checked, water's binding among O on Ru and CO's barrier to burning among O on Rh (with 0.44 of a layer, against the measured 0.5), and the mean absolute error was 0.18 eV (20% of the mean size) in rev-vdW-DF2, 0.33 (37%) in r²SCAN+rVV10, 0.18 (21%) in optB88-vdW and 0.27 (30%) in RPBE. These are too few for a pass.", "A lower arrangement may exist. A fragment that is no step's reactant has seldom had such a start.", "Of 161 random states and tops on covered faces, a search twice as long from another seed found one lower by over 0.1 eV for 29 (18%), by 1.12 eV at most, and only a higher one for 25. It found one for 1 of the 2 that had none.", "In 14 random cases with no spin in the narrower cells, VASP's r²SCAN+rVV10 gave the saddles' heights over their two ends within 0.008 eV of this program's on average (1.0% of their mean size), and 0.04 eV at worst."], "search": "The learned potential PET-MAD relaxed 72 starts, and then 32 changes to the lowest. Another learned potential relaxed the lowest again. DFT relaxed 5 of the proposed structures.", "reaction": "HCHO(g) → HCHO*", "its_energy_eV": {"covered": {"rev-vdW-DF2": -1.13, "r²SCAN+rVV10": -1.29, "optB88-vdW": -1.18, "RPBE": -0.1, "range": "1.19 eV, 129% of their mean size (0.16 eV without RPBE)", "signs": "agree"}, "clean": {"rev-vdW-DF2": -1.39, "r²SCAN+rVV10": -1.61, "optB88-vdW": -1.36, "RPBE": -0.59}}, "rise_from_the_clean_face_eV": {"rev-vdW-DF2": 0.26, "r²SCAN+rVV10": 0.32, "optB88-vdW": 0.18, "RPBE": 0.48, "range": "0.30 eV, 97% of their mean size (0.14 eV without RPBE)", "signs": "agree"}, "in_rev-vdW-DF2": {"bonded": "O to 1 Ru", "bonded_on_the_clean_face": "C to 1 Ru; O to 2 Ru", "bonds_to_the_slab_Å": {"O4–Ru(s)": [2.13]}, "own_bonds_Å": {"C1–H2": 1.1, "C1–H3": 1.1, "C1–O4": 1.23}, "bader_charge_e": 0.06, "bader_charges_e": {"C1": 0.94, "H2": 0.09, "H3": 0.12, "O4": -1.09}, "work_function_eV": {"the_layer_alone": 6.91, "with_it": 6.3}, "wavenumbers_cm-1": "105 115 217 268 279 450 1098 1192 1442 1620 2911 3024", "to_the_nearest_spectators_Å": ["C1–O(l) 2.71", "C1–O(l) 2.73", "O4–C(l) 2.95"], "structure_Å": "C1 0.00 0.00 2.96; H2 0.01 -1.09 2.78; H3 -0.01 0.37 4.00; O4 0.00 0.82 2.05; Ru(s) 0.01 0.74 -0.08; O(l) -2.55 -0.84 2.57; O(l) 2.56 -0.85 2.56; C(l) 2.54 2.24 1.52"}, "run_times": ["a search for a fragment's layers with the learned potential PET-MAD (104 atoms): 2,716 s on 16 vCPUs (AMD EPYC).", "anneals by molecular dynamics, and relaxations with a learned potential, and not DFT (84 atoms): 67 s on one shared H100.", "relaxations with a learned potential, and not DFT, 2 runs (84 to 88 atoms): 2 s each on one shared H100.", "rev-vdW-DF2 relaxation of a slab in our DFT code, 9 runs (84 to 88 atoms): 60 to 248 s each on 16 vCPUs (AMD EPYC, Intel Xeon).", "rev-vdW-DF2 single point on a slab in our DFT code, with a search for lower electronic states, 4 runs (84 to 88 atoms): 22 to 1,010 s each on 16 vCPUs (AMD EPYC, Intel Xeon).", "a search for a fragment's poses with the learned potential PET-MAD (68 atoms): 86 s on 16 vCPUs (AMD EPYC).", "a search for a fragment's poses among spectators with the learned potential PET-MAD (88 atoms): 393 s on 16 vCPUs (Intel Xeon).", "r²SCAN+rVV10 single point on a slab in our DFT code, with a search for lower electronic states, 2 runs (84 to 88 atoms): 137 to 166 s each on 16 vCPUs (AMD EPYC).", "optB88-vdW single point on a slab in our DFT code, with a search for lower electronic states, 2 runs (84 to 88 atoms): 42 to 73 s each on 16 vCPUs (AMD EPYC, Intel Xeon).", "RPBE single point on a slab in our DFT code, with a search for lower electronic states, 2 runs (84 to 88 atoms): 32 to 40 s each on 16 vCPUs (AMD EPYC).", "rev-vdW-DF2 force constants of an adsorbate by finite differences in our DFT code (88 atoms): 394 s on 16 vCPUs (AMD EPYC)."]}